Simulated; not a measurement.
{"formula": "CuCoZrS4", "space_group": "Imma", "property": "electric field gradients and quadrupole couplings", "method": {"name": "r²SCAN", "program": "dft", "known_error": "In our tests on 74 crystals, 83 quadrupole couplings of various elements lay typically 10% from the measured ones, and within 25% four times in five, though small ones can be far off."}, "notes": ["The gradients are for atoms at rest. Vzz is the tensor's principal value of largest size. A coupling is the size of eQVzz/h, for the isotope's tabulated quadrupole moment Q (Stone, IAEA, INDC(NDS)-0833, 2021). A site's number counts its element's sites in the structure's order.", "The remaining notes are on the crystal's structure and ground state.", "r²SCAN puts Cu's and Ag's filled d levels too high, so such a compound's gap is typically 0.6 to 1.1 eV too narrow, and can close."], "caution": "Some of these results are doubtful; see the notes after them.", "structure": {"cell": {"a": 7.125, "b": 7.084, "c": 9.916}, "sites": [["Cu", "4e", 0, 0.25, 0.6193], ["Co", "4a", 0, 0, 0], ["Zr", "4c", 0.25, 0.25, 0.25], ["S", "8h", 0, -0.0029, 0.2359], ["S", "8i", 0.2181, 0.25, 0.9937]], "relaxed_in": "r²SCAN", "starting_structure": "a guess, made by putting other elements into a structure that a learned potential had relaxed, and scaling its cell"}, "values": {"sites": {"Cu": {"Vzz_1e21_V_per_m2": -2.98, "asymmetry": 0.98, "isotope": "63Cu", "quadrupole_coupling_size_MHz": 15.8, "highest_NQR_line_MHz": 9.1}, "Co": {"Vzz_1e21_V_per_m2": -1.31, "asymmetry": 0.13, "isotope": "59Co", "quadrupole_coupling_size_MHz": 13.3, "highest_NQR_line_MHz": 2.84}, "Zr": {"Vzz_1e21_V_per_m2": 3.63, "asymmetry": 0.26, "isotope": "91Zr", "quadrupole_coupling_size_MHz": 15.5, "highest_NQR_line_MHz": 4.58}, "S1": {"Vzz_1e21_V_per_m2": 7.93, "asymmetry": 0.53, "isotope": "33S", "quadrupole_coupling_size_MHz": 13.3, "highest_NQR_line_MHz": 6.96}, "S2": {"Vzz_1e21_V_per_m2": -10.3, "asymmetry": 0.08, "isotope": "33S", "quadrupole_coupling_size_MHz": 17.3, "highest_NQR_line_MHz": 8.64}}}, "ground_state": {"method": "r²SCAN", "program": "dft", "energy_above_hull_meV_per_atom": 71, "magnetic_order": "none"}, "notes_on_the_results": {"notes": ["By Löwdin's projections, Cu's d orbitals hold 9.72 electrons, and dxy + dx²−y² − (dxz + dyz)/2 − dz² is −0.02, with z along the axis of Vzz. These counts move charge from anions to cations, so they compare only between sites with like neighbours, and to about 0.03 electron. A positive imbalance makes Vzz more positive, but uneven p orbitals, which aren't counted, often outweigh it.", "Where the asymmetry is near 1, Vzz's sign and axis say little."]}, "run_times": {"this_property": ["r²SCAN single point with electric field gradients (14 atoms, 144 k-points): 20 s on 4 vCPUs (AMD EPYC).", "r²SCAN single point (14 atoms, 144 k-points): 32 s on 4 vCPUs (AMD EPYC).", "Together these used 3.5 vCPU-minutes."]}}